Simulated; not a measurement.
{"formula": "La8RhSb2", "space_group": "C2/m", "property": "electric field gradients and quadrupole couplings", "method": {"name": "r²SCAN", "program": "dft", "known_error": "In our tests on 74 crystals, none a known magnet or with a U, 83 quadrupole couplings lay typically 10% from the measured ones, but small ones can be far off, and in four salts with nearly degenerate d orbitals Fe's Mössbauer splittings were mostly 1.6 to 3 times too large."}, "notes": ["The gradients are for atoms at rest. Vzz is the tensor's principal value of largest size. A coupling is the size of eQVzz/h, for the isotope's tabulated quadrupole moment Q (Stone, IAEA, INDC(NDS)-0833, 2021). A site's number counts its element's sites in the structure's order.", "Spin–orbit coupling is left out, which can move the gradients at and beside Sb. In our tests it moved some heavy elements' by next to nothing, and Bi's in Bi₂Se₃ by over half.", "The gradients are those of the magnetic state, whose order, uneven filling of the orbitals or slight distortion can give a site a gradient or an asymmetry that the structure's symmetry forbids. Where it makes a site's atoms differ, the largest is given. An NQR line leaves out the hyperfine field of that order, which would split it.", "The remaining notes are on the crystal's structure and ground state.", "r²SCAN can give a metal moments that are too large, or that the real one lacks, and can choose the wrong order."], "caution": "Some of these results are doubtful; see the notes after them.", "values": {"sites": {"La1": {"Vzz_1e21_V_per_m2": 14.3, "asymmetry": 0.16, "isotope": "139La", "quadrupole_coupling_size_MHz": 71.4, "highest_NQR_line_MHz": 15.2}, "La2": {"Vzz_1e21_V_per_m2": -5.7, "asymmetry": 0.62, "isotope": "139La", "quadrupole_coupling_size_MHz": 28.4, "highest_NQR_line_MHz": 5.84}, "La3": {"Vzz_1e21_V_per_m2": 11.0, "asymmetry": 0.33, "isotope": "139La", "quadrupole_coupling_size_MHz": 54.7, "highest_NQR_line_MHz": 11.6}, "La4": {"Vzz_1e21_V_per_m2": 7.13, "asymmetry": 0.03, "isotope": "139La", "quadrupole_coupling_size_MHz": 35.5, "highest_NQR_line_MHz": 7.61}, "Rh": {"Vzz_1e21_V_per_m2": -3.98, "asymmetry": 0.29}, "Sb": {"Vzz_1e21_V_per_m2": -3.87, "asymmetry": 0.63, "Vzz_axis": "along b", "isotope": "121Sb", "quadrupole_coupling_size_MHz": 50.8, "highest_NQR_line_MHz": 14.3}}}, "structure": {"cell": {"a": 19.168, "b": 4.447, "c": 8.904, "beta": 97.43}, "sites": [["La", "4i", 0.0891, 0, 0.5144], ["La", "4i", 0.1531, 0, 0.0152], ["La", "4i", 0.2906, 0, 0.64], ["La", "4i", 0.5014, 0, 0.2058], ["Rh", "2a", 0, 0, 0], ["Sb", "4i", 0.3196, 0, 0.2524]], "relaxed_in": "r²SCAN", "starting_structure": "a calculated one from the Alexandria database"}, "ground_state": {"method": "r²SCAN", "program": "dft", "energy_above_hull_meV_per_atom": 81, "magnetic_order": "antiferromagnetic", "kind_of_order_is_decided_in_this_method": false}, "notes_on_the_results": {"notes": ["By Löwdin's projections, Sb's p orbital along the axis of Vzz holds 1.27 electrons, and the two across it 1.26 each on average. These counts move charge from anions to cations, so they compare only between sites with like neighbours, and to about 0.03 electron. In our tests an imbalance of under 0.2 electron followed the gradient poorly.", "At La1, La2, La3, La4 and Rh, a coarser mesh of k-points may change the gradient by up to a quarter, or by 0.04 × 10²¹ V/m² where it is small.", "The remaining notes are on the crystal's structure and ground state.", "The magnetic order is undecided, since the lowest states are too close to rank with confidence.", "Against the structure on which the magnetic orders were first compared, the lowest one's relaxation strains the crystal by up to 2.1% and shifts atoms by up to 0.12 Å."]}, "run_times": {"this_property": ["r²SCAN single point with electric field gradients, 2 runs (22 atoms, spin-polarised): 2.6 min (144 k-points) and 9.7 min (300 k-points) on 16 vCPUs (AMD EPYC).", "r²SCAN single point (22 atoms, 144 k-points, spin-polarised): 13 min on 16 vCPUs (Intel Xeon).", "Together these used 6.8 vCPU-hours."]}}